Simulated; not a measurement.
{"series": "Crystals of M(C8H13O3)2(OiPr)2 (C8H13O3 is CC([O-])=CC(=O)OC(C)(C)C; OiPr is CC(C)[O-])", "what_changes": "the metal M, or the crystal's form", "about": "These values are gathered from the members' own records, and the series may have further members that aren't given here. A pair of members is compared in the methods that have both. The methods disagree on it if two put it in opposite orders, each by more than any stated margin, and it's otherwise too close to tell if one is within that margin. Signs are counted likewise. A percentage is null where the mean size is within the margin. Agreement between methods doesn't show that they're right.", "quantities": [{"quantity": "the static energy of sublimation, in kJ/mol", "methods_and_checks": ["Plane-wave PAW DFT in VASP 6.6.1, at 520 eV, without spin–orbit coupling. rev-vdW-DF2 relaxed the crystal, with its cell and in its starting symmetry unless a mode at Γ proved clearly unstable, and the free molecule. r²SCAN-D4, r²SCAN+rVV10 and, in all but the dearest crystals, PBE0-D4 are single points on those structures. The compound is taken to stay this crystal and to evaporate whole: melting, other crystal forms, the loss of a ligand and decomposition weren't calculated, so a value doesn't show that it can be sublimed. In a check against measurements, rev-vdW-DF2 met our marks for enthalpies and temperatures, but missed our mark for changes between like compounds. They're mostly halides, carbonyls, cyclopentadienyls and β-diketonates, with no amide or alkoxide. Some vibrations, single points and gases' shapes were redone after its first scores. On 69 measured crystals the enthalpy's mean error was 13% in rev-vdW-DF2, 13% in r²SCAN-D4, 19% in r²SCAN+rVV10 and 11% in PBE0-D4, with biases of +8%, +3%, +17% and +3%. Part of that is the measurements', as two of one compound differ by 13% on average, in the 39 that have several. In rev-vdW-DF2 the change between 92 like pairs was off by 14 kJ/mol (81% of its mean size), with the right sign in 40 of the 53 changes of 10 kJ/mol or more. On 29, the kelvins at which a measured pressure is reached were off by 8%, 12%, 8% and 12%, in that order of methods, and the pressures by a mean 1.0, 1.6, 1.0 and 1.7 powers of ten. For the 16 metal-organics, hypothetical packings included, log10 of the calculated pressure over the measured one averaged +1.2, +1.9, +0.1 and +2.4, and 9 M(acac)3's entropies of sublimation were 12 to 20% too high, which r²SCAN+rVV10's high enthalpies offset. Hypothetical packings were off by 24% in 25 enthalpies and 15% in 6 temperatures, in rev-vdW-DF2. The worst temperature, ZrBr4's, was off by -44%."], "members": [{"member": "Ti(C8H13O3)2(OiPr)2 in C2/c, hypothetical, packed as its analogue in COD 7204673", "rev-vdW-DF2": 129.8, "r²SCAN-D4": 109.7, "r²SCAN+rVV10": 131.0, "PBE0-D4": 108.9}, {"member": "Zr(C8H13O3)2(OiPr)2 in C2/c, COD 7204673", "rev-vdW-DF2": 140.8, "r²SCAN-D4": 123.9, "r²SCAN+rVV10": 143.3, "PBE0-D4": 122.1}, {"member": "Hf(C8H13O3)2(OiPr)2 in C2/c, COD 7110323", "note": "Free Hf(C8H13O3)2(OiPr)2 has 1 mode under 15 cm⁻¹ in size. Unless it's only a group's turning, such a mode swings too far in the harmonic model, and each may overstate the pressure two to four times.", "rev-vdW-DF2": 141.9, "r²SCAN-D4": 122.2, "r²SCAN+rVV10": 144.3, "PBE0-D4": 119.3}], "agreement": {"margin": 2.0, "all methods": {"on_each_member's_sign": {"agree": 3, "disagree": 0}, "on_each_pair's_order": {"agree": 2, "disagree": 0, "too_close_to_tell": 1}}, "r²SCAN-D4 against rev-vdW-DF2": {"on_each_member's_sign": {"agree": 3, "disagree": 0}, "on_each_pair's_order": {"agree": 2, "disagree": 0, "too_close_to_tell": 1}, "mean_difference": -18.9, "mean_absolute_difference_as_percent_of_the_mean_size": 13.7, "mean_absolute_difference_in_changes_between_members_as_percent_of_their_mean_size": 26.4}, "r²SCAN+rVV10 against rev-vdW-DF2": {"on_each_member's_sign": {"agree": 3, "disagree": 0}, "on_each_pair's_order": {"agree": 2, "disagree": 0, "too_close_to_tell": 1}, "mean_difference": 2.03, "mean_absolute_difference_as_percent_of_the_mean_size": 1.5, "mean_absolute_difference_in_changes_between_members_as_percent_of_their_mean_size": 10.7}, "PBE0-D4 against rev-vdW-DF2": {"on_each_member's_sign": {"agree": 3, "disagree": 0}, "on_each_pair's_order": {"agree": 2, "disagree": 0, "too_close_to_tell": 1}, "mean_difference": -20.7, "mean_absolute_difference_as_percent_of_the_mean_size": 15.1, "mean_absolute_difference_in_changes_between_members_as_percent_of_their_mean_size": 32.2}}}]}